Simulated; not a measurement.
{"material": "amorphous SiO₂/largely crystalline HfO₂ with an oxide layer of 75% Zr and 25% Pm", "family": "dipole layers between amorphous silica and largely crystalline hafnia", "design": {"dopant": "Zr", "codopant": "Pm", "share": 25}, "added_cations_1e14_per_cm2": {"Pm": 1.81, "Zr": 5.44}, "method": "Learned potentials made this structure. NEP89 quenched the two films, and PET-MAD relaxed them, and then, with every mass set to 25 u, melted the middle of the stack at 5000 K, held it at 3200 K for 4.5 ps, cooled it to 1400 K in 9 ps and then to 100 K, and relaxed it. r²SCAN in our DFT code at 500 eV (PAW, Γ point, dipole correction) then relaxed it for up to 12 steps, towards 0.12 eV/Å. Atoms tagged 0 stayed where the potentials put them, and those tagged 2 moved as one body. The undoped stacks' and crystalline oxides' values were calculated beforehand in our DFT code, with the same PAW files. A threshold shift is the vacuum step of a blank, which is the same stack with a layer of HfO₂, less this stack's. The learned potential is poor for open 4f shells, so it melted La in place of Pm, and only the DFT relaxation tells the two apart. There Pm is trivalent, with its 4f electrons held in the core, so their levels are left out of the gap.", "check_against_measurements": "This method missed its check: for six elements, differences between mean shifts were 0.32 V off, where 0.25 was allowed and predicting no change gives 0.44. That supports a large change's direction, and not its size. The other quantities are unchecked. No measured shift was compared for Pm. No measured shift was compared for Zr.", "limits": "There is no silicon channel, gate metal or fixed charge, and the layer was put at the interface by hand. The potentials have no explicit long-range electrostatics. PET-MAD's energies favour large dipoles more than r²SCAN's do, so it probably exaggerates differences between layers. The slab's free faces can set its gap. The melt's height is fixed by an assumed volume for each oxide, which the added thickness mostly repeats.", "note": "This is one small glass. Its step scatters from glass to glass by 0.6 to 1.2 V, depending on the layer, so only the mean of many is a prediction. A state's shares are as our DFT code divides it among the atoms, and another division would give other shares.", "caution": "Some of these results are doubtful; see the notes after them.", "zero_of_the_shifts": "The blank only adds HfO₂ to HfO₂, which should shift nothing, yet its vacuum step lies 0.26 ± 0.05 V from that of the stack with no layer, for an unknown cause. So the zero of these shifts is unsure by about that much, and those from the blank were mostly more negative than the measured ones. This layer's mean shift is negative from the blank and positive from the stack with no layer, so the calculation doesn't show which way it moves a threshold.", "threshold_shift_of_all_cells_V": {"mean": -0.224, "standard_error": 0.069, "cells": 126, "mean_from_the_stack_with_no_layer": 0.037}, "r2SCAN": {"vacuum_step_hafnia_less_silica_eV": -0.089, "slab_gap_eV": 3.264, "highest_filled_state_shares": {"Si": 0.0, "O": 0.95, "Hf": 0.05, "Zr": 0.0, "Pm": 0.0}, "lowest_empty_state_shares": {"Si": 0.0, "O": 0.33, "Hf": 0.12, "Zr": 0.55, "Pm": 0.0}, "threshold_shift_V": -1.437, "largest_force_left_eV_per_angstrom": 0.078, "dopants": {"Pm": {"effective_coordination_number": 5.68, "oxygen_bond_angstrom": 2.377, "share_of_its_oxygens_on_Si": 0.42, "share_of_its_oxygens_on_Hf": 0.42}, "Zr": {"effective_coordination_number": 5.01, "oxygen_bond_angstrom": 2.072, "share_of_its_oxygens_on_Si": 0.12, "share_of_its_oxygens_on_Hf": 0.81}}, "Si_O_Si_bridges": 45, "oxygens_on_one_Si": 6, "O_O_bonds": 0}, "structure_from_the_learned_potentials": {"cell_angstrom": [10.5, 10.5, 29.0], "elements": "Si Si O O Si O Si O Si Si O O O O O O Si O O Si O O Si O O O O O Si O O O O Si O O Si Si O O Si O Si Si O O Si Si O O O O O O Si O O O O O O O Si O O Si O Si Si O O Si O O O Hf Hf O Hf Hf O Hf Hf O O O O O O Hf O O O O O O O O O Hf Hf O O O Hf Hf O O O Hf O O O O Hf O Hf O O Hf Hf O Hf Hf Hf Hf O O O O O Hf O Hf O O O O O Hf O O O Hf Zr O O O Zr Pm O O O O O O O O Pm O Zr O O Zr Zr Zr O", "tags": "10101111000111100010000110110000000110011110001110101001110001100001000111221222111212212211122122212112111212222121112212112121112222112121112211111111111111111111111", "positions_angstrom": [[1.806, 5.741, 12.798], [3.743, 7.962, 6.112], [2.68, 8.734, 14.148], [6.683, 7.696, 8.007], [9.952, 4.956, 10.832], [1.288, 7.932, 9.373], [5.595, 9.605, 12.096], [2.711, 5.614, 9.191], [7.82, 4.75, 7.165], [2.595, 2.684, 7.442], [5.491, 1.182, 6.279], [2.358, 9.72, 11.632], [5.816, 5.163, 12.427], [4.825, 0.355, 12.824], [5.855, 9.953, 10.528], [7.615, 5.301, 8.684], [2.109, 6.927, 8.422], [10.08, 1.79, 8.278], [6.503, 6.661, 10.481], [6.416, 6.373, 8.892], [4.412, 10.348, 8.241], [3.906, 3.559, 7.761], [4.159, 0.345, 6.704], [6.857, 9.333, 13.048], [7.588, 6.852, 12.934], [9.396, 4.462, 7.002], [4.634, 2.888, 12.578], [4.148, 1.336, 10.487], [6.806, 7.455, 6.396], [1.114, 6.364, 7.29], [6.284, 1.548, 8.775], [2.072, 2.208, 8.878], [2.573, 7.153, 5.26], [4.028, 4.717, 8.882], [5.128, 5.672, 8.229], [10.49, 3.584, 10.145], [10.15, 7.788, 9.496], [6.64, 1.864, 7.21], [7.368, 5.939, 6.14], [8.498, 1.76, 16.348], [1.285, 0.414, 11.963], [0.391, 5.224, 12.161], [2.881, 8.512, 12.589], [9.496, 8.738, 6.468], [3.752, 9.564, 5.812], [1.523, 3.654, 6.768], [3.986, 1.518, 12.086], [0.558, 2.203, 9.49], [4.614, 4.171, 10.285], [0.493, 5.216, 5.072], [8.4, 4.851, 11.409], [6.892, 3.44, 6.933], [0.154, 0.001, 12.979], [9.544, 8.254, 8.029], [1.056, 6.641, 5.698], [9.993, 6.167, 9.777], [9.555, 8.538, 10.786], [0.658, 1.093, 10.656], [3.296, 7.754, 7.677], [2.926, 1.389, 6.551], [8.011, 1.134, 6.812], [2.418, 1.5, 12.688], [4.526, 4.336, 11.888], [10.473, 7.84, 5.515], [5.292, 7.533, 5.78], [9.605, 1.288, 6.784], [10.063, 10.273, 6.402], [5.193, 0.547, 9.486], [0.107, 3.94, 6.064], [7.954, 8.522, 5.925], [10.096, 2.412, 5.676], [7.158, 5.856, 11.751], [0.001, 1.036, 18.108], [5.992, 2.07, 17.367], [1.924, 4.105, 22.111], [8.643, 0.604, 23.492], [7.89, 2.947, 17.912], [4.642, 7.61, 21.917], [3.397, 0.606, 23.502], [6.058, 2.355, 22.392], [7.246, 7.198, 15.686], [3.989, 2.495, 17.204], [1.92, 1.857, 14.997], [9.894, 4.108, 21.906], [5.122, 8.945, 15.247], [9.893, 0.607, 21.91], [4.693, 2.359, 23.868], [5.915, 7.387, 17.987], [4.642, 0.61, 21.914], [0.81, 5.856, 22.392], [3.914, 0.849, 15.763], [8.914, 9.288, 15.882], [5.885, 5.885, 20.373], [9.892, 7.607, 21.907], [1.923, 7.608, 22.112], [5.661, 2.467, 20.21], [9.941, 2.358, 23.866], [7.501, 9.357, 23.916], [7.5, 5.852, 23.921], [7.728, 8.434, 17.388], [6.058, 9.356, 22.394], [3.007, 7.404, 16.881], [3.346, 8.856, 19.942], [2.25, 2.356, 23.928], [10.17, 5.907, 18.192], [9.693, 0.412, 19.808], [0.809, 9.586, 20.217], [2.251, 9.357, 23.927], [0.905, 1.921, 20.22], [3.395, 7.606, 23.504], [7.172, 0.606, 22.101], [4.643, 4.113, 21.917], [1.922, 0.606, 22.114], [6.039, 9.406, 20.217], [0.81, 2.356, 22.396], [4.059, 0.812, 18.637], [6.392, 5.64, 16.976], [1.377, 4.919, 17.361], [9.942, 9.352, 23.867], [8.646, 7.602, 23.493], [1.086, 3.008, 18.496], [7.499, 2.354, 23.915], [6.025, 0.651, 19.185], [5.039, 7.596, 19.809], [0.809, 9.355, 22.395], [2.076, 7.616, 18.812], [7.173, 4.106, 22.102], [0.266, 2.769, 14.598], [0.717, 6.336, 19.772], [4.539, 4.553, 17.414], [7.169, 7.604, 22.108], [3.395, 4.106, 23.503], [9.941, 5.853, 23.864], [8.646, 4.103, 23.491], [9.696, 3.856, 18.42], [8.304, 6.507, 17.942], [4.692, 5.857, 23.878], [9.068, 9.386, 18.626], [2.249, 5.857, 23.923], [4.843, 4.265, 19.696], [4.538, 8.322, 12.319], [3.087, 3.245, 19.036], [4.694, 9.358, 23.873], [6.055, 5.854, 22.4], [0.056, 9.767, 17.012], [0.381, 7.686, 17.451], [6.675, 4.373, 18.586], [1.997, 7.234, 12.173], [8.767, 2.978, 14.859], [9.19, 8.782, 12.988], [6.531, 10.032, 17.539], [2.088, 9.63, 17.898], [4.957, 5.959, 15.3], [3.238, 3.415, 15.412], [1.934, 2.068, 17.022], [7.982, 1.45, 19.331], [7.758, 4.288, 16.138], [3.093, 4.922, 12.259], [6.418, 0.561, 15.344], [3.531, 6.298, 19.363], [2.96, 5.447, 16.077], [7.548, 1.962, 13.845], [1.331, 10.442, 15.539], [3.202, 9.356, 15.982], [2.553, 0.158, 19.809], [5.914, 7.381, 14.299], [1.857, 5.761, 14.399]]}, "structure_after_r2SCAN": {"cell_angstrom": [10.5, 10.5, 29.0], "elements": "Si Si O O Si O Si O Si Si O O O O O O Si O O Si O O Si O O O O O Si O O O O Si O O Si Si O O Si O Si Si O O Si Si O O O O O O Si O O O O O O O Si O O Si O Si Si O O Si O O O Hf Hf O Hf Hf O Hf Hf O O O O O O Hf O O O O O O O O O Hf Hf O O O Hf Hf O O O Hf O O O O Hf O Hf O O Hf Hf O Hf Hf Hf Hf O O O O O Hf O Hf O O O O O Hf O O O Hf Zr O O O Zr Pm O O O O O O O O Pm O Zr O O Zr Zr Zr O", "tags": "10101111000111100010000110110000000110011110001110101001110001100001000111221222111212212211122122212112111212222121112212112121112222112121112211111111111111111111111", "positions_angstrom": [[1.84, 5.726, 12.689], [3.743, 7.962, 6.112], [2.729, 8.66, 13.961], [6.683, 7.696, 8.007], [9.962, 4.946, 10.78], [1.278, 7.933, 9.354], [5.638, 9.596, 11.997], [2.71, 5.61, 9.181], [7.82, 4.75, 7.165], [2.595, 2.684, 7.442], [5.491, 1.182, 6.279], [2.412, 9.67, 11.47], [5.839, 5.127, 12.39], [4.823, 0.297, 12.742], [5.912, 9.95, 10.446], [7.615, 5.301, 8.684], [2.109, 6.927, 8.422], [10.08, 1.79, 8.278], [6.492, 6.651, 10.469], [6.416, 6.373, 8.892], [4.412, 10.348, 8.241], [3.906, 3.559, 7.761], [4.159, 0.345, 6.704], [6.892, 9.349, 12.953], [7.627, 6.855, 12.832], [9.396, 4.462, 7.002], [4.669, 2.822, 12.544], [4.153, 1.325, 10.433], [6.806, 7.455, 6.396], [1.114, 6.364, 7.29], [6.284, 1.548, 8.775], [2.072, 2.208, 8.878], [2.573, 7.153, 5.26], [4.028, 4.717, 8.882], [5.128, 5.672, 8.229], [10.494, 3.554, 10.133], [10.142, 7.767, 9.498], [6.64, 1.864, 7.21], [7.368, 5.939, 6.14], [8.453, 1.686, 15.995], [1.296, 0.303, 11.856], [0.41, 5.24, 12.08], [2.942, 8.453, 12.409], [9.496, 8.738, 6.468], [3.752, 9.564, 5.812], [1.523, 3.654, 6.768], [3.991, 1.477, 12.028], [0.561, 2.182, 9.486], [4.623, 4.148, 10.266], [0.493, 5.216, 5.072], [8.412, 4.811, 11.358], [6.892, 3.44, 6.933], [0.184, -0.152, 12.86], [9.544, 8.254, 8.029], [1.056, 6.641, 5.698], [10.003, 6.132, 9.701], [9.538, 8.464, 10.794], [0.64, 1.028, 10.593], [3.296, 7.754, 7.677], [2.926, 1.389, 6.551], [8.011, 1.134, 6.812], [2.412, 1.434, 12.565], [4.547, 4.279, 11.876], [10.473, 7.84, 5.515], [5.292, 7.533, 5.78], [9.605, 1.288, 6.784], [10.063, 10.273, 6.402], [5.206, 0.546, 9.463], [0.107, 3.94, 6.064], [7.954, 8.522, 5.925], [10.096, 2.412, 5.676], [7.179, 5.824, 11.705], [-0.056, 1.033, 17.758], [5.985, 2.062, 17.012], [1.898, 4.081, 21.756], [8.618, 0.58, 23.138], [7.907, 2.896, 17.568], [4.616, 7.586, 21.562], [3.371, 0.582, 23.147], [6.032, 2.331, 22.037], [7.264, 7.158, 15.427], [3.987, 2.498, 16.897], [1.876, 1.89, 14.749], [9.868, 4.084, 21.552], [5.15, 8.967, 15.062], [9.867, 0.583, 21.555], [4.667, 2.335, 23.514], [5.922, 7.374, 17.677], [4.617, 0.586, 21.56], [0.784, 5.832, 22.037], [3.944, 0.892, 15.455], [8.976, 9.189, 15.512], [5.842, 5.865, 20.013], [9.866, 7.583, 21.552], [1.897, 7.584, 21.757], [5.655, 2.418, 19.868], [9.915, 2.334, 23.512], [7.475, 9.333, 23.561], [7.474, 5.828, 23.566], [7.732, 8.394, 17.072], [6.032, 9.332, 22.039], [2.99, 7.473, 16.68], [3.36, 8.919, 19.654], [2.224, 2.332, 23.573], [10.158, 5.888, 17.942], [9.676, 0.388, 19.463], [0.822, 9.531, 19.857], [2.225, 9.333, 23.572], [0.891, 1.863, 19.875], [3.369, 7.582, 23.149], [7.146, 0.582, 21.746], [4.617, 4.089, 21.562], [1.897, 0.582, 21.759], [6.047, 9.371, 19.863], [0.784, 2.332, 22.041], [4.078, 0.757, 18.274], [6.421, 5.599, 16.713], [1.368, 4.91, 17.133], [9.916, 9.328, 23.512], [8.62, 7.578, 23.138], [1.078, 3.009, 18.192], [7.473, 2.33, 23.56], [6.03, 0.604, 18.849], [4.993, 7.577, 19.467], [0.783, 9.331, 22.04], [1.983, 7.692, 18.652], [7.147, 4.082, 21.747], [0.207, 2.729, 14.287], [0.675, 6.282, 19.544], [4.55, 4.551, 17.177], [7.143, 7.58, 21.754], [3.369, 4.082, 23.148], [9.916, 5.829, 23.509], [8.62, 4.079, 23.136], [9.682, 3.826, 18.078], [8.296, 6.472, 17.652], [4.666, 5.833, 23.524], [9.071, 9.374, 18.281], [2.224, 5.833, 23.568], [4.862, 4.208, 19.388], [4.611, 8.29, 12.161], [3.086, 3.195, 18.749], [4.668, 9.334, 23.518], [6.03, 5.83, 22.045], [0.06, 9.76, 16.698], [0.372, 7.671, 17.227], [6.719, 4.319, 18.286], [2.175, 7.13, 11.937], [8.685, 2.909, 14.503], [9.11, 8.777, 12.993], [6.585, 10.03, 17.2], [2.049, 9.677, 17.617], [4.922, 5.971, 15.088], [3.178, 3.463, 15.192], [1.931, 2.038, 16.762], [7.973, 1.415, 18.994], [7.732, 4.239, 15.794], [3.085, 4.782, 12.257], [6.332, 0.584, 15.113], [3.442, 6.352, 19.059], [2.961, 5.515, 15.93], [7.432, 1.894, 13.534], [1.375, 10.455, 15.272], [3.216, 9.392, 15.77], [2.56, 0.211, 19.496], [5.878, 7.382, 14.11], [1.827, 5.86, 14.277]]}, "notes_on_the_results": {"known_limit": "Where our DFT code holds a lanthanide's 4f shell in the core, it uses pslibrary's PAW files with an added f projector. That projector was set by agreement with VASP, so a repeat in VASP isn't wholly independent. "}, "run_times": ["melt and quench of 2 cells with the learned potential PET-MAD, 64 runs (167 atoms): 2,367 to 5,759 s each on 4 vCPUs (AMD EPYC, Intel Xeon).", "r²SCAN relaxation in our DFT code, 127 runs (167 atoms): 127 to 958 s each on 16 vCPUs (AMD EPYC, Intel Xeon).", "HSE06 single point in our DFT code, 4 runs (167 atoms): 510 to 1,216 s each on 16 vCPUs (AMD EPYC, Intel Xeon)."]}